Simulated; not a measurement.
{"formula": "Fr3Al2As3", "space_group": "P2_1/m", "property": "relaxed structure and formation energy", "method": {"name": "r²SCAN+rVV10", "program": "dft", "known_error": "On compounds with a large volume per atom in our tests, it missed measured formation enthalpies by 0.06 eV per atom and volumes by 1.7% on average."}, "notes": ["A learned potential took the relaxation's first steps, and DFT finished it. No distortion of lower symmetry was looked for, except any that an order of spins or orbitals brings, so the crystal may be unstable against one.", "The values with spin–orbit coupling rest on a further run, with no atom moved. All the others leave it out.", "The hull is built from a list of measured and predicted phases of these elements, in the same method. Most of those were relaxed by a learned potential and then loosely by DFT, which in a few left the potential's cell as it was.", "A label such as Fr1 counts that element's sites, in the structure's order.", "Our list of phases has no other structure of this formula, so none was compared.", "Nearly all the compounds of Fr from which the hull is built are copies of like elements' compounds, so a missing competing phase is likelier than usual.", "Francium has no stable isotope, so this crystal is radioactive.", "The gap in r²SCAN+rVV10 is typically 20 to 30% too narrow, by our tests."], "structure": {"cell": {"a": 8.267, "b": 6.088, "c": 11.041, "beta": 109.33}, "sites": [["Fr", "2e", 0.0282, 0.25, 0.1456], ["Fr", "2e", 0.3473, 0.25, 0.9354], ["Fr", "2e", 0.9574, 0.25, 0.5945], ["Al", "4f", 0.49, 0.0003, 0.3516], ["As", "2e", 0.3308, 0.25, 0.4651], ["As", "2e", 0.6641, 0.25, 0.2713], ["As", "2e", 0.7023, 0.25, 0.8082]], "relaxed_in": "r²SCAN+rVV10", "before_relaxation": {"source": "a guess, made by putting other elements into another crystal's structure, with its cell estimated from like compounds, by learned potentials and a fit to DFT's volumes", "space_group": "P2_1/m", "cell": {"a": 8.211, "b": 6.203, "c": 11.204, "beta": 109.91}, "sites": [["Fr", "2e", 0.029, 0.25, 0.147], ["Fr", "2e", 0.3504, 0.25, 0.93], ["Fr", "2e", 0.9585, 0.25, 0.5896], ["Al", "4f", 0.4864, 0.0001, 0.3509], ["As", "2e", 0.3281, 0.25, 0.4664], ["As", "2e", 0.6602, 0.25, 0.2679], ["As", "2e", 0.7153, 0.25, 0.8078]]}}, "values": {"formation_energy_eV_per_atom": -0.701, "energy_above_hull_meV_per_atom": 0, "band_gap_eV": 1.48, "gap_is_direct": true, "least_direct_gap_eV": 1.48, "density_g_per_cm3": 6.0, "volume_Å3_per_atom": 32.77, "magnetic_order": "none", "formation_energy_with_spin_orbit_eV_per_atom": -0.706, "band_gap_with_spin_orbit_eV": 1.47, "least_direct_gap_with_spin_orbit_eV": 1.47, "dimensions_of_bonding": 3, "is_polar": false, "nearest_neighbours_Å": {"Al–As": 2.45, "Fr–As": 3.59}, "neighbours": {"Fr1": "5 As (1 at 3.59, 3 at 3.71 and 1 at 3.81 Å) [distorted FrAs₅ trigonal bipyramid]", "Fr2": "6 As (4 at 3.65 to 3.79 and 2 at 4.27 Å), 6 Fr at 3.91 to 4.23 Å and 2 Al at 4.12 Å [2 more As at 5.04 to 5.15 Å]", "Fr3": "7 As (5 at 3.59 to 3.81 and 2 at 4.26 Å), 5 Fr (2 at 3.88, 1 at 4.07 and 2 at 4.16 Å) and 4 Al (2 at 4.19 and 2 at 4.22 Å) [1 more As at 4.90 Å]", "Al": "4 As at 2.45 to 2.59 Å and 2 Al at 3.04 and 3.05 Å [AlAs₄ tetrahedron, angles 103 to 116°]", "As1": "4 Al (2 at 2.57 and 2 at 2.59 Å) and 4 Fr (1 at 3.59, 2 at 3.79 and 1 at 3.81 Å)", "As2 and As3": "2 Al at 2.45 to 2.47 Å (76 to 77° apart) and 7 Fr (5 at 3.59 to 3.81 and 2 at 4.26 to 4.27 Å)"}, "lowest_mixture_of_other_formulas": [{"formula": "Fr3AlAs2", "space_group": "P2_1/c", "share_of_atoms": 0.75, "formation_energy_eV_per_atom": -0.625, "structure_is_by_analogy": true}, {"formula": "AlAs", "space_group": "F-43m", "share_of_atoms": 0.25, "formation_energy_eV_per_atom": -0.608, "structure_is_from": "the Materials Project"}], "energy_above_that_mixture_meV_per_atom": -80}, "notes_on_the_results": {"notes": ["Through its 4 As, Al shares edges with 3 Al, and corners with 2 Al (Al–As–Al 118°). That count leaves out Fr.", "The formation energy is relative to bcc Fr (a calculated form, as the solid has never been made), fcc Al and grey As.", "The relaxed crystal is itself among the listed phases, one built by analogy with a form of K₃Al₂As₃.", "No moments survive from a start with parallel spins.", "The band gap is direct, at the zone-boundary point k = (0.5, 0, 0). Here k is in the reciprocal axes of the conventional cell."]}, "run_times": {"relaxation_and_ground_state": ["The learned potential PET-MAD, first guess at the structure, which DFT may not use (16 atoms): 14 s on 4 vCPUs (Intel Xeon).", "r²SCAN+rVV10 single point, 2 runs (16 atoms): 55 s (12 k-points) and 95 s (18 k-points, spin-polarised) on 4 vCPUs (Intel Xeon).", "r²SCAN+rVV10 single point (16 atoms, 72 k-points): 23 s on 16 vCPUs (Intel Xeon).", "r²SCAN+rVV10 relaxation (16 atoms, 18 k-points, 8 steps): 2.1 min on 16 vCPUs (Intel Xeon).", "r²SCAN+rVV10 single point with band energies, 2 runs (16 atoms, 24 k-points): 28 s (bands at 23 k-points) and 38 s (bands at 60 k-points) on 16 vCPUs (Intel Xeon).", "r²SCAN+rVV10+SOC single point with band energies (16 atoms, 12 k-points, bands at 13 k-points): 2.6 min on 16 vCPUs (Intel Xeon).", "Together these used 1.8 vCPU-hours."]}}